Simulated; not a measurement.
{"formula": "ScPtGe", "space_group": "P6_3mc", "property": "Bader charges", "method": {"name": "r²SCAN, with Bader's analysis of the density", "program": "our DFT code", "known_error": "In our tests on over 100 crystals, our DFT code's and VASP's mean charges of an element differed by 0.01 e in the median, and by about 0.3 e at most, in perchlorates, where our DFT code's match a calculation with all the electrons."}, "notes": ["A Bader charge is not an oxidation state: in a salt it's usually smaller, and in an alloy it also counts how the atoms share the space.", "Our own script averages the atoms' charges, and gives any maximum of the density on a bond between two like atoms of a non-metal or metalloid to those atoms.", "Electrons between the atoms, as in an electride, count as an atom's unless the density has a maximum there.", "The values leave out spin–orbit coupling."], "caution": "The crystal's structure or ground state is in some doubt; see the notes after the results.", "structure": {"cell": {"a": 4.266, "c": 6.655}, "sites": [["Sc", "2a", 0, 0, 0], ["Pt", "2b", "1/3", "2/3", 0.1992], ["Ge", "2b", "1/3", "2/3", 0.7874]], "relaxed_in": "r²SCAN", "starting_structure": "a calculated one from the Open Quantum Materials Database"}, "values": {"mean_charges_e": {"Sc": 1.65, "Pt": -1.5, "Ge": -0.14}, "mean_basin_volumes_Å3": {"Sc": 10.6, "Pt": 24.6, "Ge": 17.2}}, "ground_state": {"method": "r²SCAN", "program": "our DFT code", "energy_above_hull_meV_per_atom": 38, "magnetic_order": "none"}, "notes_on_the_results": {"notes": ["The remaining notes are on the crystal's structure and ground state.", "The crystal lies 38 meV per atom above another structure of this formula, one from the Materials Project in space group Pnma."]}, "run_times": {"this_property": ["Our DFT code, r²SCAN single point with Bader charges (6 atoms, 1,152 k-points): 31 s on 4 vCPUs (Intel Xeon)."]}}